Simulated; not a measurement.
{"formula": "NaCoZrSe3", "space_group": "P2_1/m", "property": "Bader charges", "method": {"name": "r²SCAN, with Bader's analysis of the density", "program": "our DFT code", "known_error": "In our tests on over 100 crystals, our DFT code's and VASP's mean charges of an element differed by 0.01 e in the median, and by about 0.3 e at most, in perchlorates, where our DFT code's match a calculation with all the electrons."}, "notes": ["Sites are numbered by element in the order of the structure's list, and are given only where an element's atoms differ by 0.05 e or more.", "A Bader charge is not an oxidation state: in a salt it's usually smaller, and in an alloy it also counts how the atoms share the space.", "Our own script averages the atoms' charges, and gives any maximum of the density on a bond between two like atoms of a non-metal or metalloid to those atoms.", "The remaining notes are on the crystal's structure and ground state.", "r²SCAN's large moments can open a gap in a chalcogenide or pnictide of Fe, Co or Ni that is really a metal, as FeSe is, though a real gap may also be over twice as wide.", "r²SCAN can choose the wrong magnetic order, or give one to a crystal that really has none.", "r²SCAN puts the magnetic metals Cr, Fe and Co too low in energy beside many of their compounds, so this crystal's energy above the hull may be too high."], "caution": "The crystal's structure or ground state is in some doubt; see the notes after the results.", "values": {"mean_charges_e": {"Na": 0.88, "Co": 0.41, "Zr": 1.97, "Se": -1.09}, "charges_of_unlike_sites_e": {"Se1": -1.07, "Se2": -1.21, "Se3": -0.98}, "mean_basin_volumes_Å3": {"Na": 10.1, "Co": 13.5, "Zr": 13.4, "Se": 32.9}}, "structure": {"cell": {"a": 7.98, "b": 3.797, "c": 9.428, "beta": 108.05}, "sites": [["Na", "2e", 0.2323, 0.25, 0.2624], ["Co", "2e", 0.0805, 0.25, 0.5993], ["Zr", "2e", 0.6929, 0.25, 0.1731], ["Se", "2e", 0.0822, 0.25, 0.8546], ["Se", "2e", 0.5625, 0.25, 0.8586], ["Se", "2e", 0.7583, 0.25, 0.4657]], "relaxed_in": "r²SCAN", "starting_structure": "a calculated one from the Alexandria database"}, "ground_state": {"method": "r²SCAN", "program": "our DFT code", "energy_above_hull_meV_per_atom": 16, "magnetic_order": "antiferromagnetic"}, "notes_on_the_results": {"notes": ["The remaining notes are on the crystal's structure and ground state.", "Against the structure on which the magnetic orders were first compared, the lowest one's relaxation strains the crystal by up to 1.5% and shifts atoms by up to 0.11 Å."]}, "run_times": {"this_property": ["Our DFT code, r²SCAN single point with Bader charges (12 atoms, 144 k-points, spin-polarised): 57 s on 16 vCPUs (Intel Xeon)."]}}